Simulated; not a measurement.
{"formula": "C3H10ClN3S", "space_group": "P-1", "property": "band gap under pressure", "method": {"name": "r²SCAN+rVV10, from cells of slightly less and more volume with the shape and atoms relaxed, at 0 K", "program": "dft", "known_error": "In our tests of r²SCAN on nine mostly stiff crystals without moments, the gap's dE/d ln V was on average 1.0 eV from the measured one and its dE/dP 7 meV per GPa, though a soft crystal's error per GPa can be many times that."}, "notes": ["Its molecules, chains or layers are only weakly bound to one another, so the modulus, and any slope per GPa, is rough.", "The remaining notes are on the crystal's structure and ground state.", "In a crystal of molecules, the gap in r²SCAN+rVV10 was typically 35 to 45% narrower than by G₀W₀ in our tests."], "caution": "Some of these results are doubtful; see the notes after them.", "values": {"gap_slope_with_pressure_meV_per_GPa": 1.3, "gap_slope_with_log_volume_eV": -0.02, "least_direct_gap_slope_with_log_volume_eV": 0.12, "hydrostatic_bulk_modulus_GPa": 17.9}, "structure": {"cell": {"a": 6.231, "b": 6.228, "c": 8.998, "alpha": 90.98, "beta": 91.37, "gamma": 94.42}, "sites": [["C", "2i", 0.0413, 0.2679, 0.3845], ["C", "2i", 0.1489, 0.7705, 0.229], ["C", "2i", 0.3579, 0.8186, 0.3152], ["H", "2i", 0.0417, 0.8965, 0.2526], ["H", "2i", 0.0278, 0.7486, 0.0125], ["H", "2i", 0.0676, 0.6162, 0.2582], ["H", "2i", 0.2533, 0.9111, 0.0317], ["H", "2i", 0.2651, 0.6418, 0.031], ["H", "2i", 0.3227, 0.8456, 0.4318], ["H", "2i", 0.3756, 0.3367, 0.6107], ["H", "2i", 0.4474, 0.9623, 0.2751], ["H", "2i", 0.4164, 0.4941, 0.3332], ["H", "2i", 0.4316, 0.3751, 0.7945], ["N", "2i", 0.1783, 0.7669, 0.0654], ["N", "2i", 0.2107, 0.295, 0.4461], ["N", "2i", 0.4991, 0.3621, 0.6915], ["S", "2i", 0.189, 0.7673, 0.7049], ["Cl", "2i", 0.3142, 0.2697, 0.0243]], "relaxed_in": "r²SCAN+rVV10", "starting_structure": "a measured one from the Crystallography Open Database"}, "ground_state": {"method": "r²SCAN+rVV10", "program": "dft", "energy_above_hull_meV_per_atom": 106, "band_gap_eV": 5.0, "magnetic_order": "none"}, "notes_on_the_results": {"notes": ["With 2% less and more volume (steps of 0.02 in ln V), and the shape and atoms relaxed, the pressure changes by +0.38 and −0.34 GPa, which is a bulk modulus of 17.9 GPa. Each 1% of volume changes a by 0.32%, b by 0.30% and c by 0.39%, and the angles too.", "The r²SCAN+rVV10 gap changes by +1 meV when squeezed and by 0 meV when stretched, so dE/d ln V is −0.02 eV and dE/dP is 1.3 meV per GPa.", "The least direct gap changes by −2 meV when squeezed and by +2 meV when stretched, so its dE/d ln V is 0.12 eV and its dE/dP is −6.5 meV per GPa.", "A slope of under 1 eV in the volume is within the method's error, so even its sign is unsure."]}, "run_times": {"this_property": ["r²SCAN+rVV10 relaxation in a fixed cell, 11 runs (36 atoms, 108 k-points): from 17 s (1 step) to 61 s (6 steps) on 16 vCPUs (Intel Xeon), summing to 7.5 min.", "r²SCAN+rVV10 single point with band energies, 3 runs (36 atoms, 32 k-points, bands at 68 k-points): 14 to 18 s each on 16 vCPUs (Intel Xeon), summing to 49 s.", "Together these used 2.2 vCPU-hours."]}}